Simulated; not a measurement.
{"formula": "PdSe2", "space_group": "Pbca", "property": "relaxed structure and ground state", "method": {"name": "BLYP", "program": "dft", "in_general": "The crystal is relaxed with density functional theory in a plane-wave PAW code, using BLYP, a GGA functional, with spin. DFT starts from a learned potential's guess (PET-MAD or PET-OMat) where that lies near the starting structure, and from the starting structure too where the guess goes far. A few collinear magnetic orders are tried wherever a moment survives, and the relaxation keeps the starting symmetry unless such an order lowers it. All this is at 0 K, for perfectly ordered crystals, without zero-point energy, spin–orbit coupling, a Hubbard U or long-range dispersion forces."}, "caution": "Some of these results are doubtful; see the notes after them.", "structure": {"cell": {"a": 5.888, "b": 6.043, "c": 17.36}, "sites": [["Pd", "4a", 0, 0, 0], ["Se", "8c", 0.112, 0.1201, 0.4575]], "relaxed_in": "BLYP", "starting_structure": "a measured one from the Crystallography Open Database", "before_relaxation": {"space_group": "Pbca", "cell": {"a": 5.72, "b": 5.8, "c": 7.67}, "sites": [["Pd", "4a", 0, 0, 0], ["Se", "8c", 0.11, 0.12, 0.41]]}}, "values": {"volume_Å3_per_atom": 51.47, "density_g_per_cm3": 2.84, "formation_energy_eV_per_atom": -0.301, "band_gap_eV": 1.16, "least_direct_gap_eV": 1.37, "magnetic_order": "none"}, "measured": ["The calculation began from the structure of COD 1539273 (Naturwissenschaften 44, 229, 1957)."], "notes_on_the_results": {"notes": ["Relaxed PdSe₂: space group Pbca, 12 atoms in the primitive cell, 51.47 Å³ per atom, 2.84 g/cm³", "Neighbours: Pd has 4 Se (2 at 2.50 and 2 at 2.51 Å) [PdSe₄ square, angles 86 to 94°]. Se has 1 Se at 2.45 Å and 2 Pd at 2.50 and 2.51 Å.", "The strongest bonds, judged by their lengths, form layers, and the shortest contact between those is Se–Se at 7.78 Å.", "DFT ends in this structure from a learned potential's guess, which lay near the starting structure.", "Formation energy: −0.301 eV per atom, from fcc Pd (space group Fm-3m, ferromagnetic in BLYP, unlike the real metal) and trigonal Se (space group P3_121).", "Magnetism: no moments survive from a start with parallel spins.", "Band gap (BLYP): 1.16 eV, indirect, from a point near k = (0.34, 0, 0) to the zone-boundary point k = (0.5, 0.5, 0). The least direct gap is 1.37 eV, at a point near k = (0.34, 0, 0). Here k is in the reciprocal axes of the conventional cell."], "on_the_method": {"caveats": ["Its layers, chains or molecules are all but unbound in this functional, so its volume probably depends on where the relaxation stopped."]}}, "run_times": {"this_calculation": ["BLYP single point (12 atoms, 36 k-points, spin-polarised): 13 s on 4 vCPUs (AMD EPYC).", "BLYP relaxation, unconverged (12 atoms, 72 k-points, 30 steps): 5.3 min on 4 vCPUs (AMD EPYC).", "BLYP relaxation, 2 runs (12 atoms, 32 k-points): 20 s (2 steps) and 1.8 min (11 steps) on 4 vCPUs (AMD EPYC).", "BLYP relaxation (12 atoms, 72 k-points, 2 steps): 13 s on 16 vCPUs (AMD EPYC).", "BLYP single point with band energies, 6 runs (12 atoms, 18 k-points): from 9 s (bands at 4 k-points) to 32 s (bands at 50 k-points) on 4 vCPUs (AMD EPYC), summing to 1.9 min.", "Together these used 41 vCPU-minutes."]}}